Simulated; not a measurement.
{"formula": "RbFeScS3", "space_group": "Cmcm", "property": "magnetic ground state among collinear orders", "method": {"name": "r²SCAN", "program": "dft", "known_error": "On insulators without a U in our tests, it told rightly whether a magnet has a net moment or is an antiferromagnet in 124 of 135, missed measured ordered moments by 0.4 μB on average, and gave an order to 9 of 22 that really have none. Its competing phases and elements may have used any of our builds. Put on one zero, their energies agreed within 0.13 meV per atom in nine of ten, but about one magnetic run in fifty ended in another state."}, "notes": ["The moments are spins alone, and a site's is that within a sphere whose radius is about 0.4 of its atom's shortest bond.", "A label such as S2 counts that element's sites, in the structure's order.", "r²SCAN's large moments can open a gap in a chalcogenide or pnictide of Fe, Co or Ni that is really a metal, as FeSe is, though a real gap may also be over twice as wide.", "r²SCAN puts the magnetic metals Cr, Fe and Co too low in energy beside many of their compounds, so this crystal's energy above the hull may be too high."], "caution": "Some of these results are doubtful; see the notes after them.", "structure": {"cell": {"a": 3.829, "b": 14.859, "c": 9.937}, "sites": [["Rb", "4c", 0, 0.2561, 0.25], ["Fe", "4c", 0, 0.529, 0.25], ["Sc", "4a", 0, 0, 0], ["S", "4c", 0, 0.941, 0.25], ["S", "8f", 0, 0.3868, 0.5577]], "relaxed_in": "r²SCAN", "starting_structure": "a calculated one from the Alexandria database"}, "values": {"magnetic_order": "antiferromagnetic", "kind_of_order_is_decided_in_this_method": true, "net_moment_μB_per_formula_unit": 0.0, "site_moments_μB": {"Fe": [3.16, -3.16], "S2": [0.07, -0.07]}, "list_of_orders": [{"order": "the ground state's order (spins opposed in all of the Fe–Fe pairs at 3.84 Å, all at 5.06 Å and half at 7.66 Å)", "energy_meV_per_magnetic_atom": -31}, {"order": "spins opposed in all of the Fe–Fe pairs at 3.84 Å, half at 5.06 Å and half at 7.66 Å", "energy_meV_per_magnetic_atom": -23}, {"order": "spins opposed in all of the Fe–Fe pairs at 3.84 Å, none at 5.06 Å and half at 7.66 Å", "energy_meV_per_magnetic_atom": -13.0}, {"order": "spins opposed in none of the Fe–Fe pairs at 3.84 Å, none at 5.06 Å and all at 7.66 Å", "energy_meV_per_magnetic_atom": -0.7}, {"order": "parallel spins", "energy_meV_per_magnetic_atom": 0}]}, "ground_state": {"method": "r²SCAN", "program": "dft", "energy_above_hull_meV_per_atom": 20}, "notes_on_the_results": {"notes": ["By their coarse meshes of k-points, the list's energies can be several meV off.", "Spins are opposed in all of the Fe–Fe pairs at 3.83 Å and in all at 5.04 Å. The spins form alternating (112) layers, 3.0 Å apart.", "This is the lowest state found from ten collinear starts. The list's distances and energies, per Fe, are from rougher runs with fewer k-points, on the structure relaxed from parallel spins. With the two compared states relaxed and with the full k-points, this state lies 35 meV per Fe below parallel spins. The list leaves out further states, from +23 up."]}}